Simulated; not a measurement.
{"formula": "HfZrO4", "space_group": "P2_1", "property": "a dopant's or impurity's charge states, levels and formation energy", "of": {"defect": "Er on Hf's site"}, "series": ["Guests on Hf's site in HfZrO4 (P2_1)", "Er on Hf's site in different crystals"], "results": {"r²SCAN": {"method": {"name": "r²SCAN supercell at one k-point, searched from several starting structures in PBEsol, corrected for its size, and set against HSE06's band edges, with the energies of the states that are stable or nearly so from a larger supercell of 192 atoms, with the 4f electrons of Er held in the core, as many as Er³⁺ has", "program": "VASP 6.6.1 for the supercells and the alignment of the band edges, and our DFT code for the host's permittivities, gap in HSE06 and competing phases, with our own scripts for the search, the relaxations and the size correction", "known_error": "As it's run here, 23 levels of single acceptors were 0.20 eV from measured ones on average, or 48% of their mean depth, and mostly too deep. It gave no value for 1 more, which may be the harder ones. The tests of the method as it's run here weren't blind: the calculation, and our rules for which values count, were refined after results on those cases had been seen, though nothing was fitted to them. With earlier builds and no larger supercell, a blind test missed our pass mark on 15 acceptors, whose depths were 0.20 eV from measured ones on average (75% of the mean depth), and mostly too large. Any level at which the 4f shell of Er gains or loses an electron is missing, and so is any charge that needs one. Localised holes have come out as much as 0.8 eV too deep, which for Zn in Ga₂O₃ was 108% of the measured depth. Formation energies were checked only for 8 interstitial 3d metals in Si, and were 0.43 eV (16%) from measured ones on average, and mostly too low.", "formation_energies": "They are VASP's, all raised by 0.17 eV, which is our DFT code's difference from it on single points at a charge of −1, each with its own elements. That is because VASP's PAW files here are lighter."}, "values": {"host_band_gap_in_HSE06_eV": 5.71, "stable_charges": [1, 0, -1], "transition_levels": [{"charges": "+1/0", "above_valence_band_eV": null, "below_conduction_band_eV": null}, {"charges": "0/-1", "rests_on": "the carrier's orbital in the distorted cell without it, which avoids self-interaction", "above_valence_band_eV": 0.81, "below_conduction_band_eV": 4.89, "kind": "hole localised at the defect"}], "formation_energy_with_fermi_level_at_valence_band_top_eV": {"+1": 1.12, "0": 1.69, "-1": 2.5}, "formation_energy_with_fermi_level_in_mid_gap_eV": -0.35, "growth_for_these_energies": {"favours_the_defect": "most", "chemical_potentials_from_elements_at_0_K_eV": {"Er": -8.1, "Hf": -9.21}, "in_equilibrium_with": ["the phases into which the crystal would decompose, in its place", "O₂ gas at 1000 K and 1 bar", "solid HfO₂ from the Materials Project", "solid Er₄Hf₃O₁₂ (structure by analogy)"]}, "unpaired_electrons_outside_4f_shells": {"+1": 0, "0": 1, "-1": 0}, "capture_of_a_carrier": {"charge_before": 0, "captures": "electron", "zero_phonon_line_eV": 4.89, "relaxation_energy_eV": 1.12, "mean_phonon_energy_meV": 52, "huang_rhys_factor": 21.6, "classical_barrier_to_nonradiative_capture_eV": 3.17, "emission_peak_if_radiative_eV": 3.77, "emission_width_at_300_K_eV": 0.65}, "further_charges_may_be_stable": true}, "bader_charges": {"method": "Bader's partition of r²SCAN's density in our DFT code, on VASP's structures and spins, in units of e. They are usually much smaller than formal charges.", "by_the_cell's_charge": {"+1": {"guest": 2.19, "atom_that_it_replaces": 2.74, "nearest_neighbours": [{"element": "O", "count": 7, "mean_charge": -1.18, "in_the_perfect_crystal": -1.36}]}, "−1": {"guest": 2.21, "atom_that_it_replaces": 2.74, "nearest_neighbours": [{"element": "O", "count": 7, "mean_charge": -1.36, "in_the_perfect_crystal": -1.36}]}}}, "second_code": {"method": "Our DFT code repeated the stable states in r²SCAN as single points on VASP's structures and spins, with its own PAW files and its own energies of the elements. It then searched each for a lower electronic state, with the spin free and the atoms held. The structures, the band edges, any change in a larger supercell and any hydrogen-like estimate are taken from the first calculation, so those aren't checked. For a localised carrier only the closed shell at its structure was repeated, since its energy is taken from that.", "levels_above_valence_band": {"(0/−1)": {"VASP_eV": 0.81, "dft_eV": 0.81, "difference_as_percent_of_the_gap": 0.0}}, "formation_energy_from_the_elements_in_mid_gap": {"VASP_eV": 0.58, "dft_eV": 0.76, "difference_as_percent": 30.0}, "search_by_charge": {"+1": "It found no state more than 0.05 eV lower.", "−1": "It found no state more than 0.05 eV lower."}}}, "HSE06": {"method": {"name": "HSE06 supercell at one k-point, with the atoms relaxed from where r²SCAN left them after a search in PBEsol, and corrected for its size, with r²SCAN's changes of energy in a larger supercell of 192 atoms, with the 4f electrons of Er held in the core, as many as Er³⁺ has", "program": "Our DFT code, after the semilocal runs in VASP 6.6.1, with our own scripts for the search, the relaxations and the size correction", "known_error": "As it's run here, 22 levels of single acceptors were 0.12 eV from measured ones on average, or 29% of their mean depth. It gave no value for 2 more, which may be the harder ones. The tests of the method as it's run here weren't blind: the calculation, and our rules for which values count, were refined after results on those cases had been seen, though nothing was fitted to them. Any level at which the 4f shell of Er gains or loses an electron is missing, and so is any charge that needs one. It usually binds a localised hole less deeply than the study in r²SCAN does."}, "values": {"host_band_gap_eV": 5.74, "stable_charges": [1, -1], "transition_levels": [{"charges": "+1/-1", "above_valence_band_eV": 0.81, "below_conduction_band_eV": 4.92}], "further_charges_may_be_stable": true}}, "DD-RSH-CAM": {"method": {"name": "DD-RSH-CAM supercell at one k-point, with the atoms relaxed from where r²SCAN left them after a search in PBEsol, and corrected for its size, with r²SCAN's changes of energy in a larger supercell of 192 atoms, with the 4f electrons of Er held in the core, as many as Er³⁺ has", "program": "Our DFT code, after the semilocal runs in VASP 6.6.1, with our own scripts for the search, the relaxations and the size correction", "known_error": "As it's run here, 20 levels of single acceptors were 0.53 eV from measured ones on average, or 122% of their mean depth, and mostly too deep. We count that as a miss. It gave no value for 4 more, which may be the harder ones. The tests of the method as it's run here weren't blind: the calculation, and our rules for which values count, were refined after results on those cases had been seen, though nothing was fitted to them. Any level at which the 4f shell of Er gains or loses an electron is missing, and so is any charge that needs one. Localised holes have come out over 1 eV too deep, which for Li in MgO is over 150% of the measured depth."}, "values": {"host_band_gap_eV": 6.72, "stable_charges": [1, -1], "transition_levels": [{"charges": "+1/-1", "above_valence_band_eV": 1.49, "below_conduction_band_eV": 5.23}], "further_charges_may_be_stable": true}}}, "formation_energy_from_the_elements_in_mid_gap": {"about": "The guest comes from its element at 0 K, and any atom that it replaces returns to its own, so no compound limits their chemical potentials. The Fermi level is in the middle of HSE06's gap, and each method has its own lowest charge there. The elements have r²SCAN's structures and magnetic orders in each method, but for weak moments and moves worth under 0.05 eV, and any change that r²SCAN found in a larger supercell is added in each. Unless it's noted otherwise, the r²SCAN and rev-vdW-DF2 values are VASP's, shifted by our DFT code's difference from it on single points in r²SCAN. The HSE06 value comes from the same code and supercells as its levels, with no dispersion forces. The rev-vdW-DF2 value comes from single points in VASP on r²SCAN's structures and spins, at each charge within 0.5 eV of the lowest in r²SCAN. HSE06's and rev-vdW-DF2's formation energies haven't been checked against measurements. HSE06's value rests on elemental Hf, and a hybrid is poorly suited to a metal with partly filled d bands. The 4f electrons of Er are held in the core, in the metal too, which may move all these values alike by some tenths of an eV.", "r²SCAN": {"program": "VASP, shifted towards our DFT code", "charge": -1, "energy_eV": 0.76}, "HSE06": {"program": "our DFT code", "charge": -1, "energy_eV": 0.81, "by_charge_with_fermi_level_at_valence_band_top_eV": {"+1": 2.06, "−1": 3.68}}, "rev-vdW-DF2": {"program": "VASP, shifted towards our DFT code", "charge": -1, "energy_eV": 0.66}, "agreement": {"on_the_sign": "they agree", "spread_eV": 0.15, "spread_as_percent_of_the_mean_size": 20}}, "explaining_quantities": {"about": "These are for the first supercell, and the charges that came out stable, except those whose energy is only an estimate. Each functional relaxes from the last one's structure, and stops once it's predicted to gain under 8 meV more (16 in r²SCAN, after its first step), so distances may be a few hundredths of an Å off its own minimum, or still the last one's. One k-point can split bonds that should be equal, by as much as 6% for a soft centre in a narrow gap, and so a splitting of that size doesn't show a real distortion. A guest's move off its site may be false too. Orbitals are Kohn–Sham ones at the supercell's one k-point, which misses the band edges, and count from that functional's own valence-band top with no correction for the cell's charge, so they aren't transition levels. The nearest atoms needn't all be bonded.", "host_band_edges_on_r²SCAN's_structure_with_the_mean_potentials_aligned": {"r²SCAN": {"valence_band_top_eV": 0.0, "conduction_band_bottom_eV": 4.57}, "HSE06": {"valence_band_top_eV": -0.73, "conduction_band_bottom_eV": 4.98}}, "host_static_permittivity_in_r²SCAN_principal_values": [20.5, 24.6, 25.8], "r²SCAN": {"moments_and_shares": "within VASP's atomic spheres", "nearest_atoms_of_the_replaced_atom_Å": {"O": [2.03, 2.11, 2.13, 2.13, 2.14, 2.23, 2.25]}, "by_charge": {"+1": {"no_atom_moved_in_this_functional": true, "nearest_atoms_Å": {"O": [2.09, 2.13, 2.19, 2.25, 2.28, 2.28, 2.32]}, "guest_off_its_site_Å": 0.25, "largest_move_of_a_host_atom_Å": 0.89, "the_cell's_moment_μB": 0, "highest_filled_orbital": {"eV": -0.07, "percent_on_the_guest": 0}, "lowest_empty_orbital": {"eV": 3.37, "percent_on_the_guest": 1}}, "0": {"nearest_atoms_Å": {"O": [2.14, 2.19, 2.26, 2.26, 2.31, 2.33, 2.36]}, "guest_off_its_site_Å": 0.02, "largest_move_of_a_host_atom_Å": 0.22, "percent_of_the_trapped_carrier_on_the_guest": 3}, "-1": {"no_atom_moved_in_this_functional": true, "nearest_atoms_Å": {"O": [2.14, 2.2, 2.25, 2.27, 2.27, 2.32, 2.34]}, "guest_off_its_site_Å": 0.04, "largest_move_of_a_host_atom_Å": 0.15, "the_cell's_moment_μB": 0, "highest_filled_orbital": {"eV": -0.06, "percent_on_the_guest": 0}, "lowest_empty_orbital": {"eV": 4.62, "percent_on_the_guest": 0}}}}, "HSE06": {"moments_and_shares": "Hirshfeld's and Voronoi's, in our DFT code", "nearest_atoms_of_the_replaced_atom_Å": {"O": [2.04, 2.12, 2.14, 2.14, 2.14, 2.23, 2.26]}, "by_charge": {"+1": {"nearest_atoms_Å": {"O": [2.13, 2.2, 2.27, 2.28, 2.3, 2.35]}, "guest_off_its_site_Å": 0.25, "largest_move_of_a_host_atom_Å": 0.95, "the_cell's_moment_μB": 0, "highest_filled_orbital": {"eV": -0.08, "percent_on_the_guest": 0}, "lowest_empty_orbital": {"eV": 5.31, "percent_on_the_guest": 1}}, "-1": {"nearest_atoms_Å": {"O": [2.16, 2.22, 2.27, 2.28, 2.28, 2.34, 2.35]}, "guest_off_its_site_Å": 0.04, "largest_move_of_a_host_atom_Å": 0.15, "the_cell's_moment_μB": 0, "highest_filled_orbital": {"eV": -0.09, "percent_on_the_guest": 0}, "lowest_empty_orbital": {"eV": 5.8, "percent_on_the_guest": 0}}}}, "DD-RSH-CAM": {"moments_and_shares": "Hirshfeld's and Voronoi's, in our DFT code", "nearest_atoms_of_the_replaced_atom_Å": {"O": [2.04, 2.11, 2.12, 2.12, 2.15, 2.24, 2.3]}, "by_charge": {"+1": {"nearest_atoms_Å": {"O": [2.11, 2.13, 2.21, 2.27, 2.27, 2.32, 2.37]}, "guest_off_its_site_Å": 0.25, "largest_move_of_a_host_atom_Å": 1.0, "the_cell's_moment_μB": 0, "highest_filled_orbital": {"eV": -0.07, "percent_on_the_guest": 0}, "lowest_empty_orbital": {"eV": 6.39, "percent_on_the_guest": 1}}, "-1": {"nearest_atoms_Å": {"O": [2.17, 2.22, 2.27, 2.28, 2.29, 2.35, 2.38]}, "guest_off_its_site_Å": 0.05, "largest_move_of_a_host_atom_Å": 0.16, "the_cell's_moment_μB": 0, "highest_filled_orbital": {"eV": -0.09, "percent_on_the_guest": 0}, "lowest_empty_orbital": {"eV": 6.79, "percent_on_the_guest": 0}}}}}, "structure": {"host": {"relaxed_in": "r²SCAN", "relaxed_by": "our DFT code", "cell": {"a": 5.051, "b": 5.078, "c": 5.266, "beta": 90.03}, "sites": [["Hf", "2a", 0.2324, 0, 0.032], ["Zr", "2a", 0.234, 0.501, 0.4687], ["O", "2a", 0.0368, 0.2497, 0.7328], ["O", "2a", 0.0386, 0.7501, 0.7708], ["O", "2a", 0.428, 0.1385, 0.3663], ["O", "2a", 0.4337, 0.6431, 0.1328]], "starting_structure": "an ordered model of a disordered alloy, made by putting other elements into a structure from the Materials Project or the Crystallography Open Database and relaxing it with the learned potential PET-OMat"}, "defect_in_r²SCAN": {"supercell_vectors_Å": [[-0.005, 0.0, 10.532], [10.099, 0.0, 5.265], [-0.002, 10.155, 5.266]], "the_16_nearest_atoms_from_the_guest_by_charge_Å": {"+1": [["O", -0.93, -1.24, -1.41], ["O", 1.86, 1.03, 0.08], ["O", -1.24, -1.19, 1.35], ["O", -1.21, 1.47, 1.2], ["O", 1.19, -1.83, 0.66], ["O", -0.83, 1.44, -1.57], ["O", 1.44, 0.99, 1.53], ["O", 1.81, -1.51, -1.91], ["Hf", -2.2, -2.45, -0.27], ["O", -3.12, 0.85, -0.76], ["Zr", -2.18, 0.14, -2.6], ["Zr", 0.2, -2.41, 2.38], ["Hf", -2.13, 2.68, -0.26], ["Zr", -2.16, 0.16, 2.71], ["Zr", 0.15, 2.78, 2.37], ["O", 1.21, 0.88, -3.37]], "0": [["O", 1.77, 0.81, -0.89], ["O", -1.05, -1.3, -1.41], ["O", 1.05, -1.9, 0.61], ["O", -1.43, 1.34, 1.14], ["O", -1.41, -1.3, 1.28], ["O", -1.05, 1.32, -1.61], ["O", 1.04, 0.77, 1.98], ["O", 1.68, -1.79, -2.05], ["Zr", 0.01, -2.53, 2.32], ["Hf", -2.36, -2.53, -0.31], ["Hf", -2.34, 2.55, -0.32], ["O", 1.02, 3.28, 0.56], ["Zr", -0.02, 2.6, 2.34], ["Zr", -2.39, 0.02, -2.6], ["Zr", -2.36, 0.03, 2.63], ["O", -3.39, 0.75, -0.84]], "-1": [["O", 1.77, 0.81, -0.88], ["O", -1.06, -1.31, -1.41], ["O", 1.01, 0.78, 1.85], ["O", 1.03, -1.92, 0.61], ["O", -1.45, 1.33, 1.13], ["O", -1.42, -1.31, 1.29], ["O", -1.07, 1.32, -1.6], ["O", 1.68, -1.8, -2.04], ["Zr", -0.01, -2.53, 2.32], ["Zr", -0.01, 2.56, 2.33], ["Hf", -2.35, 2.54, -0.3], ["Hf", -2.37, -2.53, -0.31], ["O", 1.02, 3.3, 0.56], ["Zr", -2.38, 0.01, -2.62], ["Zr", -2.36, 0.03, 2.65], ["O", -3.4, 0.75, -0.83]]}}}, "notes": {"on all the methods": ["Charges from +1 to −1 were calculated, in a supercell of 96 atoms whose images lie 10.5 Å apart. There, at one mean-value k-point, away from Γ, VASP relaxed 58 defect structures with PBEsol, and then, with r²SCAN, the best at each charge that the defect held. A relaxation stops, often at its first step in the second functional, once it is predicted to gain under 4 meV more in the first or 8 meV in the second (16 after its first step), and that gain is counted. One that runs out of steps may have up to 50 meV left. The size correction (after Kumagai and Oba) uses a static permittivity of 20 to 26 by axis. Of the structures in PBEsol, 16 began from random distortions, at charges of +1 and −1, and eleven of these came to no usable end. Where PBEsol left other forms near the best there, the lowest few were relaxed in r²SCAN too. Last, at +1, 16 in PBEsol began with two of the host's O atoms joined. That stage found no clearly lower state that is counted.", "The 4f electrons of Er are held in the core, so any band edge, level or trapping that they would bring is left out.", "The search didn't go past a charge of +1, at which two O are bonded to each other. Such a state can often take a further hole, so a higher charge may be stable.", "This Er has no valence electron left to give once the defect's charge is −1, so at +1 the further holes are on the host's atoms.", "Only the nearest neighbours are listed, so longer bonds may be left out.", "Every value leaves out spin–orbit coupling, which in r²SCAN narrows the host's gap by 0.03 eV (1%).", "The host was relaxed with its symmetry kept. On a coarser k-mesh that both codes took, VASP's gap with the supercell's PAW files differs from our DFT code's in HSE06 by −0.027 eV (−0.5%), and in DD-RSH-CAM by −0.045 eV (−0.7%). The conduction-band bottom is set by our DFT code's gap, so depths below it from VASP's cells would change by as much against VASP's own.", "DD-RSH-CAM's share of exact exchange comes from the electronic permittivity in r²SCAN, and wasn't made self-consistent. Fitted to the screening in the random-phase approximation on r²SCAN's bands, its inverse range is 1.51 Å⁻¹.", "The search can still miss a lower structure. In 91 settled defects of a random sample, twelve further random starting structures at each charge that they held lowered the least energy at some Fermi level by over 0.1 eV in 11, in r²SCAN's first supercell. The median of those falls was 0.4 eV (17% of the gap), and the largest 1.9 eV. Counting unstable charges too, 27 of 424 states fell by over 0.1 eV. This record's values include no such further random structures.", "To scale any error here, 0.1 eV is 1.8% of this crystal's gap in HSE06. The tests and other runs of ours that the methods' notes cite mostly used earlier builds of the programs."], "on r²SCAN": ["Aligned by the mean electrostatic potential, HSE06's valence-band top lies 0.73 eV below r²SCAN's, and its conduction-band bottom 0.41 eV above r²SCAN's, whose gap is 4.57 eV with the supercell's settings. Unless it is said below, a deep level stays put while those edges move, so its depth changes by that edge's shift.", "With r²SCAN, VASP also relaxed the states that are stable or nearly so in a larger supercell, of 192 atoms whose images lie 14.3 Å apart, and corrected them likewise. That changed their energies by −0.02 eV at +1, 0.00 eV at 0 with the hole trapped and −0.01 eV at −1. The results include those changes, while the structures and the relaxation that follows a capture are the first cell's. Any other charge takes the change of the nearest one that was repeated without a trapped carrier. Counting from the valence-band top, the first cell alone gave (+1/0) unsettled at 0.55 eV; (0/−1) at 0.82 eV.", "The level (+1/0) isn't settled, since if the localised hole comes out too deep, it comes out too near the valence band. The crossing (+1/−1) doesn't depend on that, and lies 0.69 eV above the valence-band top. At the level (0/−1) the hole is localised on a single O (one with 2 Hf and 1 Zr neighbours). Its energy is taken from the orbital that it empties, in the distorted cell with that orbital filled, since r²SCAN would spread it out, and moves with the valence-band top from r²SCAN to HSE06.", "At a charge of −1, it has 7 O at 2.14 to 2.34 Å, where Hf had 7 O at 2.03 to 2.25 Å. At a charge of +1, it has 7 O at 2.09 to 2.32 Å, where Hf had 7 O at 2.03 to 2.25 Å, and lies 0.3 Å off the site, and one O atom has moved 0.9 Å off its site, and two O have formed a bond of 1.51 Å. At a charge of 0 the defect has the localised hole. 60% of its orbital is on one O, with 18% on another O nearby. The first O's 2 bonds to Hf, of 2.02 to 2.13 Å, lengthen by 0.11 Å, and its bond to Zr, of 2.18 Å, lengthens by 0.08 Å.", "These energies put the crystal 19 meV per atom above its competing phases of other formulas, which is within the functional's error, so it is taken as level with them, which narrows the chemical potentials' range or fixes them.", "At a charge of 0 the defect can capture an electron from the conduction-band bottom, which frees 4.89 eV. The atoms then move, by 2.7 amu^½ Å in mass-weighted distance, and give 1.12 eV to phonons, so the emission peaks at 3.77 eV. Of that relaxation, 0.31 eV is the correction for the cell's size, mostly for the ions' polarisation beyond it. The motion and its forces are only those within the cell. By the forces that set off that motion, the phonons' mean energy is 52 meV, and so the Huang–Rhys factor is 22. That makes the band 0.57 eV wide at half its height in the cold, and 0.65 eV at 300 K. The two states' parabolas cross 3.2 eV up, which is the classical barrier to capture without light. Any error in HSE06's gap passes into these energies. Stiff modes rule the phonons' mean energy, so the Huang–Rhys factor is a lower bound. This isn't the light of a transition within Er's own d or f shells, which wasn't calculated. The electron is taken from its band's edge, though by this method it first traps itself in this crystal, by 0.38 eV, which would lower the zero-phonon line by as much. In our tests of an earlier version of this method in GaN, emission peaks were 0.15 to 0.9 eV too low, or 4 to 26% of its gap.", "By this method a hole also traps itself in the perfect crystal, by 0.58 eV, so no more than the rest of its depth binds it to the defect.", "These numbers aren't settled, and are only for information. Counted from the valence-band top, the runs put the level (+1/0) at 0.57 eV.", "O₂ is taken as no richer than at 1000 K and 1 bar, and all else is at 0 K. With the Fermi level less than 3.21 eV below the conduction-band bottom its energy is below zero, so it would form until it had pushed the Fermi level back.", "The charge 0 is stable by only 0.12 eV, which is within this method's error, so it may not be stable at all. HSE06 often makes so wide a gap too narrow, by a few tenths of an eV or, in the widest, by over 2 eV, so levels may lie further from one edge or both than is given, and one just inside the true gap may be missed. The edges' error also passes into the formation energies of charged states, and of those with a shallow or localised carrier.", "The chemical potentials rest on energies at 0 K in r²SCAN, by our DFT code, of the elements, the host and any competing phases, each relaxed within its symmetry and searched for lower magnetic states in small cells. Those phases were picked from lists of known and predicted crystals by earlier calculations and learned potentials' estimates, so one may have been missed. Unmeasured cells that seem to be only the host with a little of the guest weren't counted.", "The potentials depend on a compound of which our lists have no measured structure. If it isn't really so stable, the defect would usually cost less.", "In our DFT code's runs too the 4f electrons of Er were held in the core, which can put a potential that is counted from the metal some tenths of an eV off.", "Between the charges +1 and −1 this Er's Bader charge changes by only 0.02 e, so the carriers that make that difference probably lie mostly on the host's atoms."], "on HSE06": ["Our DFT code then relaxed the perfect cell and three of the defect's structures in HSE06, on the same lattice. The perfect cell's atoms moved by up to 0.02 Å, which gained 0.13 eV, and the defect's structures were given the same moves beforehand. The valence-band top and the gap of 5.74 eV are HSE06's by our DFT code for the crystal's own cell, whose atoms were relaxed likewise, but on a k-mesh and with its symmetry kept. That widened the gap by 0.03 eV.", "At each structure's end our DFT code searched for a lower electronic state, with the net spin free. The atoms were held in that search, so it can miss a state that is lower only once they have moved. For the states that count it found none more than 0.03 eV lower.", "With r²SCAN, VASP also relaxed the states that are stable or nearly so in a larger supercell, of 192 atoms whose images lie 14.3 Å apart, and corrected them likewise. That changed their energies by −0.02 eV at +1, 0.00 eV at 0 and −0.01 eV at −1. HSE06 wasn't run in that cell, and its energies at those charges are given the same changes. Any other charge takes the change of the nearest one that was repeated without a trapped carrier. Where its own hole is spread and not trapped, that state takes the change of the one without it.", "As the Fermi level rises through the gap, the defect's charge goes from +1 to −1. (+1/−1) lies 0.81 eV above the valence-band top and 4.92 eV below the conduction-band bottom. It takes more than one electron at once (negative U), and there the charge 0 lies 0.23 eV higher.", "Counting from the valence-band top, the study from r²SCAN's energies, in HSE06's gap of 5.71 eV on r²SCAN's structure, has (+1/0) unsettled at 0.57 eV; (0/−1) at 0.81 eV. That study's energy at a charge of 0 isn't plain r²SCAN's, whose self-interaction tends to spread a carrier. The trapped hole's energy is taken from its orbital, as calculated in the same structure without that carrier.", "At a charge of −1, it has 7 O at 2.16 to 2.35 Å, where Hf had 7 O at 2.04 to 2.26 Å. At a charge of +1, it has 7 O at 2.10 to 2.35 Å, where Hf had 7 O at 2.04 to 2.26 Å, and lies 0.3 Å off the site, and one O atom has moved 1.0 Å off its site, and two O have formed a bond of 1.45 Å.", "The defect's own relaxation in HSE06 gained 0.06 eV at +1, 0.01 eV at 0 and 0.01 eV at −1. With self-interaction taken out, the study in r²SCAN traps a hole 0.81 eV from the valence-band top, at a charge of 0. Methods can differ by half an eV or more on such a carrier, even on one structure.", "The following capture's numbers are only for information, and aren't settled, since one of its two states isn't counted as stable. At a charge of 0 the defect can capture an electron from the conduction-band bottom, which frees 5.16 eV. The atoms then move, by 2.9 amu^½ Å in mass-weighted distance, and give 1.25 eV to phonons, so the emission peaks at 3.91 eV. Of that relaxation, 0.29 eV is the correction for the cell's size, mostly for the ions' polarisation beyond it. The motion and its forces are only those within the cell. By the forces that set off that motion, the phonons' mean energy is 52 meV, and so the Huang–Rhys factor is 24. That makes the band 0.60 eV wide at half its height in the cold, and 0.69 eV at 300 K. The two states' parabolas cross 3.1 eV up, which is the classical barrier to capture without light. Any error in HSE06's gap passes into these energies. This capture is at the level (0/−1), 0.58 eV above the valence-band top and 5.16 eV below the conduction-band bottom. That isn't among the levels above, since the state at a charge of 0 misses being stable by 0.23 eV where it comes nearest. In that state, with one unpaired electron and 65% of the atoms' spin on one O, it has 7 O at 2.16 to 2.39 Å, where Hf had 7 O at 2.04 to 2.26 Å.", "HSE06 often makes so wide a gap too narrow, by a few tenths of an eV or, in the widest, by over 2 eV, so levels may lie further from one edge or both than is given, and one just inside the true gap may be missed."], "on DD-RSH-CAM": ["Our DFT code then relaxed the perfect cell and three of the defect's structures in DD-RSH-CAM, on the same lattice. The perfect cell's atoms moved by up to 0.06 Å, which gained 0.25 eV, and the defect's structures were given the same moves beforehand. The valence-band top and the gap of 6.72 eV are DD-RSH-CAM's by our DFT code for the crystal's own cell, whose atoms were relaxed likewise, but on a k-mesh and with its symmetry kept. That widened the gap by 0.06 eV. DD-RSH-CAM's share of exact exchange falls from 100% at short range to 20% at long range, which is the inverse of the crystal's electronic permittivity, and is half way between at 0.3 Å. Where a band edge is made of d levels whose shell isn't full, DD-RSH-CAM's gap can be far too wide: by 1 to 3 eV in the monoxides from MnO to NiO (Liu et al., 2020, J. Phys.: Condens. Matter 32, 015502). In our tests it is 0.7 eV too wide in TiO₂, whose shell is empty, and in LiCoO₂, whose cobalt has no moment, it is 6.5 eV where HSE06 gives 4.2.", "At each structure's end our DFT code searched for a lower electronic state, with the net spin free. The atoms were held in that search, so it can miss a state that is lower only once they have moved. For the states that count it found none more than 0.03 eV lower.", "With r²SCAN, VASP also relaxed the states that are stable or nearly so in a larger supercell, of 192 atoms whose images lie 14.3 Å apart, and corrected them likewise. That changed their energies by −0.02 eV at +1, 0.00 eV at 0 and −0.01 eV at −1. DD-RSH-CAM wasn't run in that cell, and its energies at those charges are given the same changes. Any other charge takes the change of the nearest one that was repeated without a trapped carrier. Where its own hole is spread and not trapped, that state takes the change of the one without it.", "As the Fermi level rises through the gap, the defect's charge goes from +1 to −1. (+1/−1) lies 1.49 eV above the valence-band top and 5.23 eV below the conduction-band bottom. It takes more than one electron at once (negative U), and there the charge 0 lies 0.13 eV higher.", "Counting from the valence-band top, the study from r²SCAN's energies, in HSE06's gap of 5.7 eV, has (+1/0) unsettled at 0.57 eV; (0/−1) at 0.81 eV. That puts (0/−1) 4.89 eV below HSE06's conduction-band bottom. That study's energy at a charge of 0 isn't plain r²SCAN's, whose self-interaction tends to spread a carrier. The trapped hole's energy is taken from its orbital, as calculated in the same structure without that carrier.", "At a charge of −1, it has 7 O at 2.17 to 2.38 Å, where Hf had 7 O at 2.04 to 2.30 Å. At a charge of +1, it has 7 O at 2.11 to 2.37 Å, where Hf had 7 O at 2.04 to 2.30 Å, and one O atom has moved 1.0 Å off its site, and two O have formed a bond of 1.44 Å.", "The defect's own relaxation in DD-RSH-CAM gained 0.10 eV at +1, 0.07 eV at 0 and 0.02 eV at −1. With self-interaction taken out, the study in r²SCAN traps a hole 0.81 eV from the valence-band top, at a charge of 0. Methods can differ by half an eV or more on such a carrier, even on one structure.", "The following capture's numbers are only for information, and aren't settled, since one of its two states isn't counted as stable. At a charge of 0 the defect can capture an electron from the conduction-band bottom, which frees 5.36 eV. The atoms then move, by 3.3 amu^½ Å in mass-weighted distance, and give 1.37 eV to phonons, so the emission peaks at 3.99 eV. Of that relaxation, 0.29 eV is the correction for the cell's size, mostly for the ions' polarisation beyond it. The motion and its forces are only those within the cell. By the forces that set off that motion, the phonons' mean energy is 52 meV, and so the Huang–Rhys factor is 27. That makes the band 0.63 eV wide at half its height in the cold, and 0.72 eV at 300 K. The two states' parabolas cross 2.9 eV up, which is the classical barrier to capture without light. Any error in DD-RSH-CAM's gap passes into these energies. This capture is at the level (0/−1), 1.37 eV above the valence-band top and 5.36 eV below the conduction-band bottom. That isn't among the levels above, since the state at a charge of 0 misses being stable by 0.13 eV where it comes nearest. In that state, with one unpaired electron and 77% of the atoms' spin on one O, it has 7 O at 2.16 to 2.39 Å, where Hf had 7 O at 2.04 to 2.30 Å."]}, "run_times": ["HSE06 single point, with a search for lower states, in our DFT code, 2 runs (96 atoms): 774 to 1,257 s each on 8 vCPUs (AMD EPYC, Intel Xeon).", "HSE06 relaxation, with a search for lower states, in our DFT code, 4 runs (96 atoms): 505 to 3,666 s each on 8 vCPUs (AMD EPYC, Intel Xeon).", "HSE06 band edges of the host in our DFT code (12 atoms): 17 s on 16 vCPUs (AMD EPYC).", "HSE06 relaxation of the host's own cell in our DFT code (12 atoms): 60 s on 8 vCPUs (Intel Xeon).", "HSE06 band edges of the host in our DFT code (12 atoms): 54 s on 8 vCPUs (Intel Xeon).", "DD-RSH-CAM single point, with a search for lower states, in our DFT code, 2 runs (96 atoms): 867 to 1,252 s each on 8 vCPUs (AMD EPYC, Intel Xeon).", "DD-RSH-CAM relaxation, with a search for lower states, in our DFT code, 4 runs (96 atoms): 1,147 to 4,753 s each on 8 vCPUs (AMD EPYC, Intel Xeon).", "DD-RSH-CAM band edges of the host in our DFT code (12 atoms): 31 s on 16 vCPUs (AMD EPYC).", "DD-RSH-CAM relaxation of the host's own cell in our DFT code (12 atoms): 119 s on 8 vCPUs (AMD EPYC).", "DD-RSH-CAM band edges of the host in our DFT code (12 atoms): 67 s on 8 vCPUs (AMD EPYC).", "HSE06 single point of a reference in our DFT code, 2 runs (2 atoms): 30 to 61 s each on 8 vCPUs (AMD EPYC).", "r²SCAN single point, with a search for lower states, in our DFT code, 4 runs (96 atoms): 56 to 258 s each on 8 vCPUs (AMD EPYC, Intel Xeon).", "r²SCAN single point of a reference in our DFT code, 2 runs (2 atoms): 5 to 7 s each on 8 vCPUs (AMD EPYC)."]}